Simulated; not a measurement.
{"formula": "In2Po5", "space_group": "C2/m", "property": "electric field gradients and quadrupole couplings", "method": {"name": "r²SCAN+rVV10", "program": "dft", "known_error": "In our tests on 74 crystals, 83 quadrupole couplings of various elements lay typically 10% from the measured ones, and within 25% four times in five, though small ones can be far off."}, "notes": ["The gradients are for atoms at rest. Vzz is the tensor's principal value of largest size. A coupling is the size of eQVzz/h, for the isotope's tabulated quadrupole moment Q (Stone, IAEA, INDC(NDS)-0833, 2021). A site's number counts its element's sites in the structure's order.", "Spin–orbit coupling is left out, which can move the gradients at and beside In and Po. In our tests it moved some heavy elements' by next to nothing, and Bi's in Bi₂Se₃ by over half.", "We haven't compared a gradient at Po1, Po2 and Po3 with measurement, so the known error doesn't cover it.", "The remaining notes are on the crystal's structure and ground state.", "Nearly all the compounds of Po from which the hull is built are copies of like elements' compounds, so a missing competing phase is likelier than usual.", "Without spin–orbit coupling, the gap in r²SCAN+rVV10 of a compound of Pb, Bi or Po can be far wider than the real one, as it is in PbTe and Bi₂Te₃.", "With spin–orbit coupling a gap in r²SCAN+rVV10 is usually too narrow, so it needn't be nearer the real one than the gap without."], "values": {"sites": {"In": {"Vzz_1e21_V_per_m2": -6.45, "asymmetry": 0.14, "Vzz_axis": "towards a neighbouring Po", "isotope": "115In", "quadrupole_coupling_size_MHz": 120, "highest_NQR_line_MHz": 20.0}, "Po1": {"Vzz_1e21_V_per_m2": -210, "asymmetry": 0.0}, "Po2": {"Vzz_1e21_V_per_m2": 9.36, "asymmetry": 0.58}, "Po3": {"Vzz_1e21_V_per_m2": 28.5, "asymmetry": 0.08}}}, "structure": {"cell": {"a": 13.767, "b": 4.483, "c": 10.175, "beta": 124.05}, "sites": [["In", "4i", 0.3825, 0, 0.597], ["Po", "2a", 0, 0, 0], ["Po", "4i", 0.1795, 0, 0.6248], ["Po", "4i", 0.3944, 0, 0.1084]], "relaxed_in": "r²SCAN+rVV10", "starting_structure": "a guess, made by putting other elements into another crystal's structure, with its cell estimated from like compounds, by learned potentials and a fit to DFT's volumes"}, "ground_state": {"method": "r²SCAN+rVV10", "program": "dft", "energy_above_hull_meV_per_atom": 0, "magnetic_order": "none"}, "notes_on_the_results": {"notes": ["By Löwdin's projections, In's p orbital along the axis of Vzz holds 0.61 electrons, and the two across it 0.56 each on average. These counts move charge from anions to cations, so they compare only between sites with like neighbours, and to about 0.03 electron. In our tests an imbalance of under 0.2 electron followed the gradient poorly."]}, "run_times": {"this_property": ["r²SCAN+rVV10 single point with electric field gradients (7 atoms, 180 k-points): 58 s on 4 vCPUs (Intel Xeon).", "r²SCAN+rVV10 single point (7 atoms, 180 k-points): 51 s on 4 vCPUs (Intel Xeon).", "Together these used 7.3 vCPU-minutes."]}}